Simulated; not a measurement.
{"formula": "FrMo2O6", "space_group": "Fd-3m", "property": "magnetic ground state among collinear orders", "method": {"name": "r²SCAN+U (U = 2.7 eV on Mo)", "program": "dft", "known_error": "On oxides and halides with a U in our tests, it told rightly whether a magnet has a net moment or is an antiferromagnet in 158 of 184, missed measured ordered moments by 0.3 μB on average, and gave an order to 10 of 11 that really have none."}, "notes": ["The moments are spins alone, and a site's is that within a sphere whose radius is about 0.4 of its atom's shortest bond. That holds only a third to three quarters of a 4d or 5d ion's spin.", "The values with spin–orbit coupling rest on a further run, with no atom moved and the spins started along c. All the others leave it out.", "The polarisation is averaged over about 0.1 eV.", "Nearly all the compounds of Fr from which the hull is built are copies of like elements' compounds, so a missing competing phase is likelier than usual.", "A U can give moments to a compound with one d electron that really has none, as it does the metal SrVO₃, and VO₂, whose ions really pair."], "caution": "Some of these results are doubtful; see the notes after them.", "structure": {"origin_choice": 2, "cell": {"a": 10.337}, "sites": [["Fr", "8a", 0.125, 0.125, 0.125], ["Mo", "16d", 0.5, 0.5, 0.5], ["O", "48f", 0.4411, 0.125, 0.125]], "relaxed_in": "r²SCAN+U (U = 2.7 eV on Mo)", "starting_structure": "a guess, made by putting other elements into another crystal's structure, with its cell estimated from like compounds, by learned potentials and a fit to DFT's volumes"}, "values": {"magnetic_order": "ferromagnetic", "kind_of_order_is_decided_in_this_method": true, "net_moment_μB_per_formula_unit": 1.0, "magnetisation_T": 0.084, "site_moments_μB": {"Mo": 0.33}, "spin_polarisation_at_fermi_level_percent": 100, "whole_band_gap_of_the_insulating_spin_eV": 2.72, "with_spin_orbit": {"sizes_of_spin_moments_μB": {"Mo": 0.32}, "net_spin_moment_μB_per_formula_unit": 0.99}, "without_it_on_the_same_k_points": {"sizes_of_spin_moments_μB": {"Mo": 0.33}, "net_spin_moment_μB_per_formula_unit": 1.0}, "list_of_orders": [{"order": "parallel spins", "energy_meV_per_magnetic_atom": 0}, {"order": "spins opposed in 2/3 of the Mo–Mo pairs at 3.65 Å and all at 6.31 Å", "energy_meV_per_magnetic_atom": 19.1}, {"order": "spins opposed in 1/3 of the Mo–Mo pairs at 3.65 Å and half at 6.31 Å", "energy_meV_per_magnetic_atom": 21}, {"order": "spins opposed in 2/3 of the Mo–Mo pairs at 3.65 Å and half at 6.31 Å", "energy_meV_per_magnetic_atom": 45}]}, "ground_state": {"method": "r²SCAN+U", "program": "dft", "energy_above_hull_meV_per_atom": 46}, "notes_on_the_results": {"notes": ["By their coarse meshes of k-points, the list's energies can be several meV off.", "The pairs that O bridges at over 140° are Mo–O–Mo at 3.65 Å (143°).", "This is the lowest state found from eight collinear starts. The list's distances and energies, per Mo, are from rougher runs with fewer k-points, on the structure relaxed from parallel spins. With the two compared states relaxed and with the full k-points, the best other state lies 17.3 meV per Mo higher. The list leaves out further states, from +50 up.", "In its magnetic order, a distortion strains the crystal by up to 0.5%, which is averaged out in the structure that is given.", "The electrons with a U may settle in several states, and this is the lowest that a search found in this cell. A run that starts from free atoms' orbitals, with high parallel spins, ends instead in another metallic state. That lies 4 meV per atom above the lowest state that a search of the orbitals finds, with both on a starting guess that a learned potential had relaxed and DFT hadn't.", "It is a half-metal, with its gap in the minority spin.", "The crystal comes out as a metal with its U, which suits insulators: a U favours moments, and an order of charges or orbitals that would open a gap can be missed."]}}